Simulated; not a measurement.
{"formula": "Sc3FeAl3Ge2", "space_group": "P-62m", "property": "electron–phonon coupling and superconductivity", "method": {"name": "An attempt at harmonic phonons and their coupling to the electrons by linear response in r²SCAN, without spin–orbit coupling, and then at the isotropic Eliashberg equations, with an assumed μ* of 0.13, the conventional value (arXiv:cond-mat/9604124), which we take at the phonons' root mean square energy", "program": "dft", "known_error": "In our tests on 39 superconductors it gave 0.3 to 5.5 times the measured transition temperature, and typically 1.3 times, on 20 its λ was typically 1.5 times the value inferred from experiment, and a few metals that hardly superconduct, or don't, got transitions of up to 12 K."}, "notes": ["With an eighth of the points on the mesh for the Fermi surface, λ comes out within 1%. The full mesh's density of states is within 3% of the converged one. The phonons' own mesh wasn't refined. At q = (0, 0, 0.5) and q = (0.5, 0, 0.5) in the reciprocal axes of the cell that is given, where a distortion would double the primitive cell, the phonons are merely interpolated, so an instability there could be missed.", "The remaining notes are on the crystal's structure and ground state.", "r²SCAN can give a metal moments that are too large, or that the real one lacks, and can choose the wrong order."], "caution": "Some of these results are doubtful; see the notes after them.", "structure": {"cell": {"a": 6.652, "c": 3.991}, "sites": [["Sc", "3f", 0.408, 0, 0], ["Fe", "1a", 0, 0, 0], ["Al", "3g", 0.7685, 0, 0.5], ["Ge", "2d", "1/3", "2/3", 0.5]], "relaxed_in": "r²SCAN", "starting_structure": "a calculated one from the Open Quantum Materials Database"}, "values": {"electron_phonon_coupling_lambda": null, "superconducting_temperature_K": null}, "ground_state": {"method": "r²SCAN", "program": "dft", "energy_above_hull_meV_per_atom": 0, "magnetic_order": "antiferromagnetic"}, "notes_on_the_results": {"notes": ["No value is given. The ground state has moments, which a run in PBEsol didn't keep, and this calculation is of the crystal without them.", "It is a semimetal or a poor metal, with a plasma energy of 1.2 eV in r²SCAN, whose few carriers depend too much on the functional and the mesh. The run's numbers follow all the same. They may be far off.", "The DFT code relaxed the crystal again in r²SCAN, where its volume is 0.6% smaller. Linear response gave its harmonic phonons and their coupling to the electrons, on a mesh that stands for a supercell 12 Å wide. The electrons' smearing of 0.4 eV, with which the phonons were calculated, can hide a weak charge-density wave. For the sums over the Fermi surface, the phonons and their coupling were interpolated onto a much denser mesh.", "Coupling: λ = 0.18, with 0.25 states per eV per atom at r²SCAN's Fermi level. The density of states is averaged over much less than 0.1 eV, and a mean over that range differs from it. The phonons that couple have a logarithmic mean of 23.6 meV and a root mean square of 26.9 meV, so λ⟨ω²⟩ = 129 meV². That product goes inversely as the mass of the atoms that move, so it weighs light atoms most, and compares the strength of scattering only between crystals of like masses. The highest phonon is 49.3 meV.", "Phonons under 25.0 meV give half of λ. By wavevector, the 8% of the zone that couples most strongly gives half. The three lowest of the 27 branches give 15%. By the atoms that move, Sc gives 0.07, Fe gives 0.02, Al gives 0.04 and Ge gives 0.04.", "Transition: the isotropic Eliashberg equations give none down to 0.1 K with an assumed repulsion of μ* = 0.13, or even 0.10.", "The coupling makes the electrons 1 + λ = 1.18 times as heavy, and with that their heat capacity over the temperature is γ = 6.33 mJ/(mol K²) per formula unit. The bands alone give a plasma energy of E = 1.2 eV and a Fermi speed of v = 0.20 × 10⁶ m/s, in the mean over directions. With no isotropic transition, no gap, penetration depth or coherence length is given."]}, "run_times": {"this_property": ["r²SCAN single point, 2 runs (9 atoms): 10 s (96 k-points) and 28 s (832 k-points) on 4 vCPUs (Intel Xeon).", "r²SCAN relaxation (9 atoms, 360 k-points, 5 steps): 31 s on 4 vCPUs (Intel Xeon).", "r²SCAN DFPT electron–phonon coupling with its ground state, Boltzmann resistivity and Eliashberg equations (9 atoms, 324 k-points, 12-point q-mesh, 6,144-point fine k- and q-mesh): 17 min on 60 vCPUs (Intel Xeon).", "Together these used 17 vCPU-hours."]}}